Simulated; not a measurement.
{"formula": "NiGaIO6", "space_group": "P-31c", "property": "refractive index and optical absorption", "method": {"name": "r²SCAN by independent particles, moved to HSE06's gap, without excitons, local fields, phonons or spin–orbit coupling", "program": "dft", "known_error": "We have no test on magnets, and in our tests on 54 other crystals with direct gaps over 1.2 eV, it missed the refractive index measured below the gap by 3% on average."}, "notes": ["In a magnet one shift for all transitions is crude, and those within an ion's own shell, which colour many such crystals, are missing. If p, d or f levels of I form a band edge, spin–orbit coupling mixes them, which can brighten a weak or forbidden transition, though not one that parity forbids, and can shrink the spread between polarisations.", "The onsets share the error of HSE06's gap. In our tests on 44 magnetic insulators of 3d metals, HSE06 missed the measured gap, mostly an edge of absorption, by 0.7 eV on average, and was usually too wide.", "The remaining notes are on the crystal's structure and ground state.", "r²SCAN can choose the wrong magnetic order, or give one to a crystal that really has none."], "caution": "The crystal's structure or ground state is in some doubt; see the notes after the results.", "structure": {"cell": {"a": 5.005, "c": 8.828}, "sites": [["Ni", "2b", 0, 0, 0], ["Ga", "2c", "1/3", "2/3", 0.25], ["I", "2d", "2/3", "1/3", 0.25], ["O", "12i", 0.0128, 0.3588, 0.6319]], "relaxed_in": "r²SCAN", "starting_structure": "a calculated one from the Alexandria database"}, "values": {"refractive_index_at_long_wavelengths": 1.99, "electronic_permittivity": 3.94, "refractive_index_at_589_nm": 2.03, "refractive_index_at_589_nm_by_polarisation": {"across c": 2.04, "along c": 2.0}, "birefringence_at_long_wavelengths": 0.048, "birefringence_at_589_nm": 0.044, "abbe_number": 32, "onset_of_direct_absorption_at_1_per_μm_eV": 4.29, "onset_above_band_gap_eV": 0.68, "onset_of_direct_absorption_at_10_per_μm_eV": 4.79, "direct_absorption_at_589_nm_per_μm": 0, "efficiency_of_an_ideal_solar_cell_0.5_μm_thick_by_direct_absorption_percent": 0.0}, "ground_state": {"method": "r²SCAN", "program": "dft", "energy_above_hull_meV_per_atom": 30, "magnetic_order": "antiferromagnetic"}, "notes_on_the_results": {"notes": ["Every transition is moved up by 1.60 eV, which makes the least direct gap 4.02 eV, as in HSE06. The band gap in HSE06 is 3.61 eV, and without phonons nothing is absorbed between the two.", "The transition across r²SCAN's least direct gap, at Γ, is forbidden or nearly so: its Kane energy 2|p|²/m is under 0.01 eV. The first transition at that point whose mean Kane energy is 1 eV or more lies 0.50 eV higher.", "Some polarisation reaches 1 per μm at 4.24 eV, and at 4.39 eV all of them do, a spread of 0.15 eV. By axis, it is first reached at 4.39 eV across c and 4.24 eV along c.", "Up to 11 eV, the mean ε₂, smoothed by 0.1 eV, has a peak of 3.1 at 5.3 eV.", "The remaining notes are on the crystal's structure and ground state.", "Without a U, the gap in r²SCAN of a compound with moments on an open d shell can be several times too narrow."]}, "run_times": {"this_property": ["HSE06 single point with band energies (18 atoms, 48 k-points, bands at 4 k-points, spin-polarised): 52 s on 16 vCPUs (Intel Xeon).", "r²SCAN single point with independent-particle optics (18 atoms, 320 k-points, 140 bands, k·p interpolation between the k-points, spin-polarised): 78 s on 16 vCPUs (Intel Xeon).", "r²SCAN single point with independent-particle optics (18 atoms, 320 k-points, 1 k-point for the optics, 35 empty bands, spin-polarised): 54 s on 16 vCPUs (Intel Xeon).", "Together these used 49 vCPU-minutes."]}}